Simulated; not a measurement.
{"formula": "Sn2ClF3", "space_group": "P2_13", "property": "Bader charges", "method": {"name": "r²SCAN, with Bader's analysis of the density", "program": "our DFT code", "known_error": "In our tests on over 100 crystals, our DFT code's and VASP's mean charges of an element differed by 0.01 e in the median, and by about 0.3 e at most, in perchlorates, where our DFT code's match a calculation with all the electrons."}, "notes": ["A Bader charge is not an oxidation state: in a salt it's usually smaller, and in an alloy it also counts how the atoms share the space.", "Our own script averages the atoms' charges, and gives any maximum of the density on a bond between two like atoms of a non-metal or metalloid to those atoms.", "The values leave out spin–orbit coupling.", "The remaining notes are on the crystal's structure and ground state.", "The gap of a halide in r²SCAN is typically 25 to 35% too narrow, by our tests."], "caution": "The crystal's structure or ground state is in some doubt; see the notes after the results.", "structure": {"cell": {"a": 7.828}, "sites": [["Sn", "4a", 0.0994, 0.0994, 0.0994], ["Sn", "4a", 0.4328, 0.4328, 0.4328], ["Cl", "4a", 0.7608, 0.7608, 0.7608], ["F", "12b", 0.1168, 0.1243, 0.3687]], "relaxed_in": "r²SCAN", "starting_structure": "a measured one from the Crystallography Open Database"}, "values": {"mean_charges_e": {"Sn": 1.56, "Cl": -0.74, "F": -0.79}, "mean_basin_volumes_Å3": {"Sn": 24.3, "Cl": 28.9, "F": 14.2}}, "ground_state": {"method": "r²SCAN", "program": "our DFT code", "energy_above_hull_meV_per_atom": 0, "magnetic_order": "none"}, "notes_on_the_results": {"notes": ["The remaining notes are on the crystal's structure and ground state.", "The crystal's relaxation began in space group P2_12_12_1 with 24 atoms in the primitive cell, and ended within 0.03 Å of the higher symmetry of space group P2_13.", "Learned potentials relaxed some other structures of this formula and put them higher, and DFT didn't calculate them, so one may still be lower."]}, "run_times": {"this_property": ["Our DFT code, r²SCAN single point with Bader charges (24 atoms, 96 k-points): 18 s on 16 vCPUs (AMD EPYC)."]}}